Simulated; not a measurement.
{"formula": "Ag3PaCl8", "space_group": "C222", "property": "Bader charges", "method": {"name": "r²SCAN+rVV10, with Bader's analysis of the density", "program": "our DFT code", "known_error": "In our tests on over 100 crystals, our DFT code's and VASP's mean charges of an element differed by 0.01 e in the median, and by about 0.3 e at most, in perchlorates, where our DFT code's match a calculation with all the electrons."}, "notes": ["Sites are numbered by element in the order of the structure's list, and are given only where an element's atoms differ by 0.05 e or more.", "A Bader charge is not an oxidation state: in a salt it's usually smaller, and in an alloy it also counts how the atoms share the space.", "Our own script averages the atoms' charges, and gives any maximum of the density on a bond between two like atoms of a non-metal or metalloid to those atoms.", "The values leave out spin–orbit coupling.", "The remaining notes are on the crystal's structure and ground state.", "Few compounds of Pa have been made, so a missing competing phase is likelier than usual.", "Where empty 5f levels set the gap, that in r²SCAN+rVV10 can be far narrower than a hybrid functional's, and we haven't tested it against measurement.", "With spin–orbit coupling a gap in r²SCAN+rVV10 is usually too narrow, so it needn't be nearer the real one than the gap without."], "caution": "The crystal's structure or ground state is in some doubt; see the notes after the results.", "values": {"mean_charges_e": {"Ag": 0.6, "Pa": 2.65, "Cl": -0.56}, "charges_of_unlike_sites_e": {"Ag1": 0.56, "Ag2": 0.61, "Cl1": -0.54, "Cl2": -0.51, "Cl3": -0.58}, "mean_basin_volumes_Å3": {"Ag": 19.8, "Pa": 17.7, "Cl": 30.0}}, "structure": {"cell": {"a": 9.519, "b": 8.45, "c": 7.925}, "sites": [["Ag", "2a", 0, 0, 0], ["Ag", "4k", 0.25, 0.25, 0.9576], ["Pa", "2d", 0, 0, 0.5], ["Cl", "4g", 0, 0.3026, 0], ["Cl", "4h", 0, 0.2948, 0.5], ["Cl", "8l", 0.2002, -0.0033, 0.7235]], "relaxed_in": "r²SCAN+rVV10", "starting_structure": "a calculated one from the Alexandria database"}, "ground_state": {"method": "r²SCAN+rVV10", "program": "our DFT code", "energy_above_hull_meV_per_atom": 54, "magnetic_order": "none"}, "notes_on_the_results": {"notes": ["The remaining notes are on the crystal's structure and ground state.", "The crystal's relaxation moved far from the starting structure."]}, "run_times": {"this_property": ["Our DFT code, r²SCAN+rVV10 single point with Bader charges (12 atoms, 128 k-points): 63 s on 4 vCPUs (Intel Xeon)."]}}